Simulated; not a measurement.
{"material": "amorphous SiO₂/largely crystalline HfO₂ with an oxide layer of 75% Rb and 25% Ga", "family": "dipole layers between amorphous silica and largely crystalline hafnia", "design": {"dopant": "Ga", "codopant": "Rb", "share": 75}, "added_cations_1e14_per_cm2": {"Ga": 1.81, "Rb": 5.44}, "method": "Learned potentials made this structure. NEP89 quenched the two films, and PET-MAD relaxed them, and then, with every mass set to 25 u, melted the middle of the stack at 5000 K, held it at 3200 K for 4.5 ps, cooled it to 1400 K in 9 ps and then to 100 K, and relaxed it. r²SCAN at 500 eV (PAW, Γ point, dipole correction) then relaxed it for up to 12 steps, towards 0.12 eV/Å. Atoms tagged 0 stayed where the potentials put them, and those tagged 2 moved as one body. The undoped stacks' and crystalline oxides' values were calculated beforehand in the DFT code, with the same PAW files. A threshold shift is the vacuum step of a blank, which is the same stack with a layer of HfO₂, less this stack's.", "check_against_measurements": "This method missed its check: for six elements, differences between mean shifts were 0.32 V off, where 0.25 was allowed and predicting no change gives 0.44. That supports a large change's direction, and not its size. The other quantities are unchecked. No measured shift was compared for Ga. No measured shift was compared for Rb.", "limits": "There is no silicon channel, gate metal or fixed charge, and the layer was put at the interface by hand. The potentials have no explicit long-range electrostatics. PET-MAD's energies favour large dipoles more than r²SCAN's do, so it probably exaggerates differences between layers. The slab's free faces can set its gap. The melt's height is fixed by an assumed volume for each oxide, which the added thickness mostly repeats.", "note": "This is one small glass. Its step scatters from glass to glass by 0.6 to 1.2 V, depending on the layer, so only the mean of many is a prediction. A state's shares are as the DFT code divides it among the atoms, and another division would give other shares.", "zero_of_the_shifts": "The blank only adds HfO₂ to HfO₂, which should shift nothing, yet its vacuum step lies 0.26 ± 0.05 V from that of the stack with no layer, for an unknown cause. So the zero of these shifts is unsure by about that much, and those from the blank were mostly more negative than the measured ones.", "threshold_shift_of_all_cells_V": {"mean": -1.394, "standard_error": 0.114, "cells": 125, "mean_from_the_stack_with_no_layer": -1.127}, "r2SCAN": {"vacuum_step_hafnia_less_silica_eV": 2.96, "slab_gap_eV": 0.943, "highest_filled_state_shares": {"Si": 0.0, "O": 0.93, "Hf": 0.07, "Rb": 0.0, "Ga": 0.0}, "lowest_empty_state_shares": {"Si": 0.29, "O": 0.67, "Hf": 0.0, "Rb": 0.04, "Ga": 0.0}, "threshold_shift_V": -4.792, "largest_force_left_eV_per_angstrom": 0.05, "dopants": {"Ga": {"effective_coordination_number": 3.72, "oxygen_bond_angstrom": 1.818, "share_of_its_oxygens_on_Si": 0.38, "share_of_its_oxygens_on_Hf": 0.62}, "Rb": {"effective_coordination_number": 5.77, "oxygen_bond_angstrom": 2.937, "share_of_its_oxygens_on_Si": 0.59, "share_of_its_oxygens_on_Hf": 0.5}}, "Si_O_Si_bridges": 44, "oxygens_on_one_Si": 8, "O_O_bonds": 0}, "structure_from_the_learned_potentials": {"cell_angstrom": [10.5, 10.5, 29.0], "elements": "Si O O O O Si O Si O O O O O O O O Si O O O O Si Si O Si Si Si Si O O O O O O O O O Si O O O Si Si O O O Si O Si Si Si Si O O Si O O O O O O O Si Si O O Si Si O Si O O Hf O O O Hf O O Hf O Hf Hf Hf O O O Hf Hf Hf O O O O O O O O O O O Hf O Hf Hf O O O Hf Hf O Hf O Hf O O O O O Hf Hf O O O O O Hf O O O O Hf Hf O Hf O O O O O O O Hf Hf Rb Rb O O Rb O Rb O Ga Ga Rb Rb O O", "tags": "11111001100110100000000001110111011111111100100110011011011010110000000121211111112121121212121212212222112111111121222221222111221221112222122211111111111111", "positions_angstrom": [[1.714, 9.512, 11.285], [4.452, 7.609, 14.669], [4.982, 1.728, 12.198], [2.152, 8.029, 10.729], [4.122, 0.485, 10.055], [8.188, 0.898, 6.686], [1.486, 5.811, 5.037], [3.666, 1.01, 11.561], [10.23, 6.853, 10.574], [5.612, 6.841, 7.033], [10.018, 4.666, 8.296], [8.3, 3.576, 9.848], [2.39, 2.058, 11.66], [2.063, 1.444, 7.657], [8.552, 8.766, 10.364], [3.98, 1.221, 5.708], [5.26, 0.381, 6.279], [0.76, 6.857, 7.352], [5.217, 0.581, 7.879], [10.128, 4.132, 5.79], [8.543, 2.496, 7.012], [6.962, 6.324, 7.832], [1.515, 7.2, 5.946], [6.756, 0.891, 5.874], [4.861, 9.972, 8.988], [1.294, 6.643, 10.81], [9.52, 2.5, 10.117], [6.054, 2.942, 12.678], [9.312, 0.175, 5.711], [6.162, 3.974, 11.33], [7.829, 6.07, 11.042], [1.637, 5.964, 12.201], [3.102, 7.544, 6.16], [0.458, 9.436, 12.213], [5.639, 3.749, 13.961], [3.067, 5.415, 14.233], [6.219, 9.404, 9.637], [0.962, 2.648, 12.276], [1.458, 10.45, 9.943], [10.319, 1.773, 8.896], [6.431, 5.366, 9.075], [3.735, 6.414, 15.424], [1.259, 4.335, 5.75], [4.125, 8.691, 8.294], [1.748, 5.674, 9.563], [7.865, 5.227, 6.966], [2.407, 1.551, 6.026], [8.79, 7.656, 12.77], [8.837, 7.377, 11.209], [0.943, 5.465, 8.173], [9.067, 4.085, 7.045], [7.716, 9.152, 9.035], [1.279, 3.722, 13.404], [0.387, 9.993, 7.576], [8.768, 1.268, 12.571], [8.428, 10.422, 13.339], [1.448, 0.438, 5.33], [8.842, 1.273, 10.934], [0.417, 5.907, 14.641], [7.754, 7.709, 8.265], [0.167, 3.268, 10.987], [8.077, 10.421, 8.031], [7.25, 4.716, 10.361], [1.561, 5.298, 13.712], [0.643, 8.482, 5.393], [5.111, 9.277, 5.954], [0.287, 9.986, 5.953], [4.492, 8.036, 6.838], [2.027, 2.975, 5.293], [0.948, 0.635, 8.577], [1.867, 4.512, 7.253], [10.316, 1.714, 12.996], [8.539, 9.686, 22.425], [6.79, 2.954, 16.666], [4.658, 9.679, 23.911], [3.475, 2.656, 20.296], [9.84, 0.974, 19.83], [6.528, 7.419, 18.772], [6.554, 4.738, 18.854], [0.346, 7.293, 16.211], [1.455, 4.526, 18.296], [5.031, 8.121, 19.812], [0.704, 0.924, 23.522], [5.035, 3.47, 16.069], [7.424, 0.937, 22.142], [3.419, 9.682, 20.288], [8.826, 6.045, 20.293], [5.956, 0.932, 23.535], [2.32, 6.329, 18.658], [3.296, 6.17, 22.431], [4.178, 1.813, 15.33], [1.849, 9.672, 23.949], [1.116, 6.167, 20.166], [4.658, 6.173, 23.912], [3.916, 6.002, 20.024], [1.851, 6.169, 23.949], [8.869, 1.393, 18.084], [7.104, 6.185, 23.963], [1.853, 2.67, 23.948], [1.019, 7.945, 18.058], [4.708, 4.429, 21.947], [0.706, 7.922, 23.526], [4.704, 0.927, 21.95], [0.705, 4.422, 23.525], [2.114, 2.577, 18.569], [3.568, 0.898, 18.16], [4.661, 2.681, 23.904], [0.701, 2.742, 19.986], [7.682, 2.896, 18.54], [7.985, 6.135, 18.571], [10.229, 8.791, 15.158], [2.305, 9.541, 18.306], [1.598, 2.241, 16.68], [10.416, 4.596, 19.89], [9.951, 0.936, 21.938], [6.008, 2.363, 19.617], [9.956, 7.93, 21.942], [4.708, 7.921, 21.953], [9.908, 9.685, 23.896], [5.955, 4.432, 23.537], [8.542, 6.185, 22.43], [3.673, 7.978, 18.385], [7.426, 7.933, 22.145], [7.104, 2.683, 23.957], [7.101, 9.683, 23.954], [8.821, 9.894, 20.315], [4.858, 4.154, 19.723], [2.431, 9.798, 16.344], [2.178, 0.922, 22.134], [9.91, 6.18, 23.904], [5.92, 9.871, 19.498], [8.54, 2.686, 22.426], [3.294, 9.673, 22.432], [1.073, 0.475, 18.919], [4.714, 0.839, 19.849], [8.668, 2.708, 20.356], [9.953, 4.434, 21.941], [2.182, 7.92, 22.141], [7.426, 4.439, 22.146], [2.178, 4.421, 22.136], [9.112, 4.358, 18.254], [9.912, 2.682, 23.898], [5.957, 7.929, 23.54], [3.294, 2.673, 22.427], [5.461, 10.014, 14.692], [4.059, 3.391, 8.892], [2.416, 6.594, 16.412], [4.864, 5.464, 16.102], [4.54, 6.808, 12.136], [7.57, 2.336, 12.902], [7.302, 6.146, 14.749], [3.031, 10.112, 12.121], [2.839, 1.033, 16.214], [9.702, 9.094, 13.496], [9.794, 3.071, 15.753], [7.946, 9.491, 17.634], [9.072, 6.814, 16.96], [4.008, 3.65, 17.946]]}, "structure_after_r2SCAN": {"cell_angstrom": [10.5, 10.5, 29.0], "elements": "Si O O O O Si O Si O O O O O O O O Si O O O O Si Si O Si Si Si Si O O O O O O O O O Si O O O Si Si O O O Si O Si Si Si Si O O Si O O O O O O O Si Si O O Si Si O Si O O Hf O O O Hf O O Hf O Hf Hf Hf O O O Hf Hf Hf O O O O O O O O O O O Hf O Hf Hf O O O Hf Hf O Hf O Hf O O O O O Hf Hf O O O O O Hf O O O O Hf Hf O Hf O O O O O O O Hf Hf Rb Rb O O Rb O Rb O Ga Ga Rb Rb O O", "tags": "11111001100110100000000001110111011111111100100110011011011010110000000121211111112121121212121212212222112111111121222221222111221221112222122211111111111111", "positions_angstrom": [[1.775, 9.523, 11.252], [4.858, 7.497, 14.679], [5.071, 1.732, 12.14], [2.243, 8.088, 10.599], [4.147, 0.451, 10.068], [8.188, 0.898, 6.686], [1.486, 5.811, 5.037], [3.746, 0.991, 11.594], [10.347, 6.865, 10.606], [5.612, 6.841, 7.033], [10.018, 4.666, 8.296], [8.362, 3.548, 9.85], [2.483, 2.056, 11.629], [2.063, 1.444, 7.657], [8.588, 8.737, 10.361], [3.98, 1.221, 5.708], [5.26, 0.381, 6.279], [0.76, 6.857, 7.352], [5.217, 0.581, 7.879], [10.128, 4.132, 5.79], [8.543, 2.496, 7.012], [6.962, 6.324, 7.832], [1.515, 7.2, 5.946], [6.756, 0.891, 5.874], [4.861, 9.972, 8.988], [1.426, 6.692, 10.771], [9.588, 2.483, 10.126], [6.183, 2.89, 12.666], [9.312, 0.175, 5.711], [6.243, 3.959, 11.322], [7.956, 6.053, 11.012], [1.943, 5.991, 12.082], [3.102, 7.544, 6.16], [0.509, 9.352, 12.141], [5.837, 3.692, 13.955], [3.405, 5.401, 14.062], [6.229, 9.393, 9.617], [1.071, 2.683, 12.248], [1.48, 10.492, 9.935], [10.331, 1.792, 8.841], [6.484, 5.367, 9.088], [4.118, 6.26, 15.337], [1.259, 4.335, 5.75], [4.125, 8.691, 8.294], [1.805, 5.699, 9.508], [7.865, 5.227, 6.966], [2.407, 1.551, 6.026], [8.899, 7.642, 12.797], [8.941, 7.37, 11.24], [0.943, 5.465, 8.173], [9.067, 4.085, 7.045], [7.737, 9.143, 9.053], [1.457, 3.794, 13.309], [0.387, 9.993, 7.576], [8.914, 1.231, 12.579], [8.621, 10.395, 13.358], [1.448, 0.438, 5.33], [9.015, 1.206, 10.93], [0.793, 6.048, 14.52], [7.754, 7.709, 8.265], [0.27, 3.266, 10.935], [8.077, 10.421, 8.031], [7.322, 4.708, 10.372], [1.88, 5.348, 13.608], [0.643, 8.482, 5.393], [5.111, 9.277, 5.954], [0.287, 9.986, 5.953], [4.492, 8.036, 6.838], [2.027, 2.975, 5.293], [0.948, 0.635, 8.577], [1.867, 4.512, 7.253], [10.447, 1.757, 12.986], [9.163, 9.608, 22.387], [7.364, 3.044, 16.595], [5.283, 9.601, 23.874], [4.072, 2.55, 20.247], [10.423, 0.944, 19.811], [7.059, 7.325, 18.626], [7.146, 4.674, 18.902], [0.852, 7.354, 16.179], [2.032, 4.419, 18.239], [5.588, 8.006, 19.742], [1.329, 0.847, 23.484], [5.528, 3.291, 16.092], [8.048, 0.859, 22.104], [4.008, 9.578, 20.234], [9.423, 5.993, 20.248], [6.58, 0.854, 23.498], [2.883, 6.218, 18.594], [3.92, 6.092, 22.393], [4.904, 1.508, 15.392], [2.474, 9.594, 23.912], [1.712, 6.083, 20.102], [5.283, 6.096, 23.875], [4.509, 5.927, 19.941], [2.475, 6.092, 23.912], [9.459, 1.361, 18.023], [7.728, 6.108, 23.926], [2.478, 2.593, 23.911], [1.554, 7.883, 18.041], [5.333, 4.352, 21.91], [1.331, 7.845, 23.489], [5.329, 0.849, 21.912], [1.33, 4.345, 23.488], [2.715, 2.482, 18.54], [4.15, 0.761, 18.12], [5.286, 2.604, 23.867], [1.315, 2.674, 19.965], [8.264, 2.838, 18.497], [8.563, 6.059, 18.558], [10.585, 8.841, 15.148], [2.829, 9.456, 18.349], [2.302, 2.212, 16.578], [11.001, 4.513, 19.86], [10.576, 0.859, 21.9], [6.595, 2.258, 19.532], [10.58, 7.853, 21.905], [5.333, 7.844, 21.915], [10.533, 9.608, 23.858], [6.58, 4.354, 23.5], [9.166, 6.108, 22.393], [4.236, 7.896, 18.287], [8.051, 7.856, 22.107], [7.729, 2.606, 23.92], [7.726, 9.606, 23.917], [9.438, 9.842, 20.253], [5.458, 4.067, 19.732], [2.908, 9.669, 16.356], [2.802, 0.844, 22.096], [10.534, 6.103, 23.866], [6.45, 9.759, 19.293], [9.164, 2.609, 22.389], [3.919, 9.595, 22.395], [1.635, 0.452, 18.833], [5.317, 0.741, 19.818], [9.262, 2.668, 20.295], [10.578, 4.356, 21.904], [2.806, 7.843, 22.103], [8.05, 4.361, 22.109], [2.802, 4.344, 22.098], [9.688, 4.314, 18.208], [10.536, 2.604, 23.86], [6.582, 7.852, 23.502], [3.918, 2.596, 22.39], [5.844, 9.363, 16.231], [3.912, 3.547, 9.325], [2.822, 6.473, 16.331], [5.195, 5.283, 16.023], [4.849, 7.299, 12.169], [7.703, 2.297, 12.787], [7.698, 5.941, 14.872], [3.064, 10.108, 12.119], [3.423, 0.88, 16.18], [9.862, 9.054, 13.557], [10.444, 3.051, 15.838], [8.777, 9.372, 17.733], [9.644, 6.745, 16.914], [4.598, 3.54, 17.948]]}, "run_times": ["melt and quench of 2 cells with the learned potential PET-MAD, 64 runs (158 atoms): 2,617 to 5,335 s each on 4 vCPUs (AMD EPYC, Intel Xeon).", "r²SCAN relaxation, 125 runs (158 atoms): 124 to 1,173 s each on 16 vCPUs (AMD EPYC, Intel Xeon).", "HSE06 single point, 4 runs (158 atoms): 615 to 832 s each on 16 vCPUs (Intel Xeon)."]}